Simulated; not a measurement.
{"defect": "interstitial F", "stack": "monoclinic HfO₂(010) between TiN(001) electrodes", "series": ["Interstitial F, in a stack of monoclinic HfO₂(010) between TiN(001) electrodes, by its depth", "Interstitials in the middle of the oxide, in a stack of monoclinic HfO₂(010) between TiN(001) electrodes, by the element", "Interstitial F in the middle of the oxide, for monoclinic HfO₂ between electrodes, by the electrode"], "model": "The clean cell has 288 atoms and an area of 107 Å², with sides of 10.6 and 10.7 Å. It repeats the electrode and the oxide with no vacuum, so it's a shorted capacitor with two interfaces, whose outer planes of metal are 21.5 Å apart. The electrode is 5 atomic planes of rock-salt TiN(001). It's strained by +2.5% and −3.0% in the plane, to fit the oxide, which has r²SCAN's lattice. The oxide has its exact formula, with no further oxygen for the electrode. From interface 1 to 2, its planes of 8 cations have 12, 12, 16, 16, 16, 16, 13 and 11 O atoms before, between and after them. The electrode has drawn O outwards, so that the oxide's outer layers are rebuilt and have O vacancies of their own. The learned potential PET-MAD annealed its faces from 2200 K, with springs that kept the electrode whole and the layers from mixing. r²SCAN took the lowest of 3 such stacks, tried 14 local disturbances on it (none of the last round lowered it by over 0.06 eV), and relaxed its atoms and period. It is one model, and a real interface has many structures. ", "method": "Plane-wave PAW DFT, with waves that fade out about a cutoff of 510 eV and end at 561, a shifted 2×2×1 k-mesh and 0.2 eV of Gaussian smearing, extrapolated to none. The meta-GGA r²SCAN and the screened hybrid HSE06 each relaxed all the atoms, and the meta-GGA LAK is a single point on r²SCAN's structures. Each functional's last run had a search for lower electronic states, and a free spin unless a note says otherwise. A hybrid gives the oxide the widest gap of these, and is the least suited to the metal. The learned potential PET-MAD relaxed 29 starts at this site. r²SCAN relaxed 3 of the resulting forms, and then the lowest with its ions moved as for a higher and a lower charge. HSE06 began from r²SCAN's lowest, from any near rival of another charge, and with those moves if a level lay near the Fermi level. Before r²SCAN's lowest form was chosen, another learned potential relaxed 64 distortions of the best so far, and r²SCAN relaxed 1 of the new forms that it gave. The lattice is the clean stack's. Every formation energy includes r²SCAN's step to a 4×4×1 mesh, which is +0.01 eV. The oxide's band edges are its bulk's in the same functional, lined up by the potential at its inner atoms. The cell is neutral, so any charge on the defect comes from the electrodes, whose Fermi level sets it. Every value is for this cell's 9.4 × 10¹³ defects per cm², with no correction to a lone defect. Inside the oxide that density favours smaller charges, lowers a positive defect's levels and raises a negative one's. No value has vibrations or temperature.", "known_errors": "Against 10 measured barriers for electrons, in stacks with stoichiometric interfaces, HSE06 was 1.34 eV off on average (42% of their size), mostly too low. That failed our check, as it did no better between like cases than predicting no change. Against 8 measured barriers for electrons, in stacks with oxidised interfaces, HSE06 was 0.80 eV off on average (25% of their size), mostly too low. That failed our check, as it did no better between like cases than predicting no change. A defect's shift of the barrier had the measured sign in 9 of 9 cases in HSE06, as a median over sites, though 7 of those medians were under 0.1 eV. No formation energy or size of a shift was checked. Where this model's barriers differ from a real gate's, a defect inside the oxide can take another charge there, and its energy differs by about its charge times that. In r²SCAN, doubling the cell's area (at one k-point) lowered the formation energies of charged defects inside the oxide by 0.07 to 0.21 eV in HfO₂ (four cases, averaging 3.5% of their mean size) and by 0.4 to 0.5 eV in SiO₂ (three, 23%). It moved two in amorphous Al₂O₃ by −0.1 and +0.7 eV, the second of which had rebuilt the small cell's glass, and two at an interface by up to 0.06 eV. A harder search, from other random starts, agreed within 0.02 eV in 22 of 23 sampled cases, and lowered one O vacancy in a glass by 1.4 eV (23%). Both used only PET-MAD. Further starts from another learned potential lowered 5 of 50 cases by over 0.1 eV, by a median of 0.4 eV (19%) and up to 4.8, and the method says whether this case had those. No search annealed, so a lower form can still be missed, above all in a glass.", "notes": ["In HSE06 and r²SCAN the bonding also changed over 5 Å from the defect (O137–Hf158 and N101–Hf129), which is particular to this model, and the bands' shifts include that dipole.", "The clean oxide has filled states of its own in its gap, 0.6 eV under the Fermi level in r²SCAN.", "Only places within 3 to 4 Å of one void were tried."], "conventions": "A formation energy exchanges atoms with F₂ molecules. Edges and peaks count from the Fermi level, and the near atoms' places from the defect, with z rising through the oxide from interface 1 to 2. The barrier runs from the Fermi level to the oxide's conduction edge, and HSE06's is for its own relaxed stack. The bands' shift fades towards a far electrode because the two are shorted. A peak is one in the density of Kohn–Sham states on the oxide's atoms near the defect, between −5 and +2.8 eV, and isn't a charge transition level. An orbital of both spins that lay wholly on those atoms would count as two states. The defect's charge state counts from the clean site, and is inferred from the count of electrons, the spin and the electrode's gain of Bader electrons, where those agree. Other charge states are given if they were found within 0.7 eV in r²SCAN, or 0.35 in HSE06. The electrode's gain is a tenth to four fifths of the charge, since the oxide's polarisation offsets part of it, and its outer layer can take part.", "formation_energy_eV": {"HSE06": -3.09, "LAK": -3.53, "r²SCAN": -3.33}, "inferred_charge_state": {"HSE06": "−1", "LAK": "−1", "r²SCAN": "−1"}, "agreement_of_the_functionals": {"formation_energy": "the same sign in all, with a spread of 0.44 eV, or 13% of its mean size"}, "relaxed_structure": {"HSE06": {"bonds_angstrom": {"F289": {"Hf203": 2.13, "Hf179": 2.16, "Hf183": 2.3}}, "new_bonds_between_host_atoms_angstrom": {"O137–Hf158": 2.71, "Hf155–O175": 2.04, "Hf160–O187": 2.14, "O163–Hf184": 2.78}, "broken_bonds_angstrom": {"O175–Hf183": 3.67, "O187–Hf203": 4.52}, "largest_move_of_a_host_atom_angstrom": {"within 5 Å": 2.4, "beyond": 0.53}, "near_atoms_angstrom": {"F289": [0.0, 0.0, 0.0], "Hf203": [-0.98, 1.2, 1.45], "Hf179": [-0.07, -1.6, -1.45], "Hf183": [1.82, 1.16, -0.79], "O187": [1.78, -0.7, -1.57], "O193": [0.51, 2.42, 0.35], "O163": [-1.53, -0.38, -2.12], "O211": [-0.95, -0.6, 2.44], "O200": [2.57, 0.12, 0.81], "O199": [-2.64, 0.07, 0.63], "O196": [1.28, -2.56, 0.35], "O191": [-1.33, -2.58, 0.05], "O167": [0.42, 1.91, -2.21], "O189": [-2.11, 2.52, 0.25], "O215": [0.35, 1.98, 2.87], "Hf208": [2.57, -1.67, 1.79], "Hf207": [-2.7, -1.66, 1.73]}}, "r²SCAN": {"bonds_angstrom": {"F289": {"Hf203": 2.12, "Hf179": 2.15, "Hf183": 2.3}}, "new_bonds_between_host_atoms_angstrom": {"O137–Hf158": 2.52, "Hf155–O175": 2.05, "Hf160–O187": 2.13, "O163–Hf184": 2.72}, "broken_bonds_angstrom": {"N101–Hf129": 3.01, "O175–Hf183": 3.67, "O187–Hf203": 4.52}, "largest_move_of_a_host_atom_angstrom": {"within 5 Å": 2.43, "beyond": 0.64}}}, "other_minima_without_the_electronic_search": {"r²SCAN": [{"eV_higher": 0.04, "bonded_to": "three Hf"}]}, "electrons": {"HSE06": {"oxide_edges_nearest_the_defect_in_the_clean_stack_eV": {"valence": -4.62}, "those_edges_as_the_layer_of_defects_shifts_them_eV": {"valence": -4.36, "conduction": 1.33}, "peaks_that_it_adds_in_that_gap": [{"eV": -3.99, "state": "filled", "states_on_the_near_atoms": 0.9, "mostly_on": ["O187", "O163"]}], "bader_electrons_gained_by_the_electrode": -0.48, "bader_charges": {"F289": -0.81, "Hf203": 2.79, "Hf179": 2.76, "Hf183": 2.76}, "their_changes_from_the_clean_stack": {"Hf203": 0.02, "Hf179": 0.0, "Hf183": -0.01}, "spin_on_the_near_atoms_muB": 0.0, "shift_of_the_oxide's_bands_eV_by_distance_from_that_interface": {"5 Å": 0.27, "8 Å": 0.29, "12 Å": 0.18, "15 Å": 0.11, "17 Å": 0.07}}, "LAK": {"oxide_edges_nearest_the_defect_in_the_clean_stack_eV": {"valence": -3.95}, "those_edges_as_the_layer_of_defects_shifts_them_eV": {"valence": -3.63, "conduction": 1.18}, "peaks_that_it_adds_in_that_gap": [{"eV": -3.24, "state": "filled", "states_on_the_near_atoms": 0.8, "mostly_on": ["O187", "O163"]}], "bader_electrons_gained_by_the_electrode": -0.47, "bader_charges": {"F289": -0.81, "Hf203": 2.79, "Hf179": 2.76, "Hf183": 2.77}, "their_changes_from_the_clean_stack": {"Hf203": 0.01, "Hf179": -0.01, "Hf183": -0.01}, "spin_on_the_near_atoms_muB": 0.0, "shift_of_the_oxide's_bands_eV_by_distance_from_that_interface": {"5 Å": 0.3, "8 Å": 0.35, "12 Å": 0.23, "15 Å": 0.15, "17 Å": 0.1}}, "r²SCAN": {"oxide_edges_nearest_the_defect_in_the_clean_stack_eV": {"valence": -3.8}, "those_edges_as_the_layer_of_defects_shifts_them_eV": {"valence": -3.49, "conduction": 1.09}, "peaks_that_it_adds_in_that_gap": [{"eV": -3.12, "state": "filled", "states_on_the_near_atoms": 0.8, "mostly_on": ["O187", "O163"]}], "bader_electrons_gained_by_the_electrode": -0.44, "bader_charges": {"F289": -0.8, "Hf203": 2.74, "Hf179": 2.71, "Hf183": 2.71}, "their_changes_from_the_clean_stack": {"Hf203": 0.01, "Hf179": 0.0, "Hf183": -0.01}, "spin_on_the_near_atoms_muB": 0.0, "shift_of_the_oxide's_bands_eV_by_distance_from_that_interface": {"5 Å": 0.29, "8 Å": 0.34, "12 Å": 0.22, "15 Å": 0.14, "17 Å": 0.09}}}, "run_times": ["search of the defect's forms with the learned potential PET-MAD (289 atoms): 253 s on 16 vCPUs (Intel Xeon).", "relaxation with r²SCAN (288 atoms): 193 s on 16 vCPUs (AMD EPYC).", "single point with r²SCAN, 4 runs (288 to 289 atoms): 371 to 2,575 s each on 32 vCPUs (AMD EPYC, AMD EPYC 9755).", "relaxation with r²SCAN, 6 runs (289 atoms): 796 to 1,896 s each on 32 vCPUs (AMD EPYC, AMD EPYC 9755, Intel Xeon).", "relaxations with a learned potential, and not DFT (289 atoms): 9 s on one shared H100.", "relaxation with r²SCAN (288 atoms): 42 s on one H100.", "single point with HSE06, 2 runs (288 atoms): 215 to 234 s each on one H200.", "relaxation with HSE06 (288 atoms): 38 s on one H200.", "relaxation with HSE06, 2 runs (288 to 289 atoms): 78 to 98 s each on one H100.", "single point with HSE06 (289 atoms): 279 s on one H100.", "single point with LAK, 2 runs (288 to 289 atoms): 1,003 to 3,023 s each on 32 vCPUs (AMD EPYC 9755, Intel Xeon)."]}